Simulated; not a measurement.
{"formula": "SrTiSi2O7", "space_group": "Cmcm", "property": "Seebeck coefficient against doping and temperature", "of": {"carriers": "electrons"}, "method": {"name": "Boltzmann equation at a constant relaxation time, on r²SCAN's bands with spin–orbit coupling", "program": "The DFT code and BoltzTraP2 26.3.1"}, "notes": ["BoltzTraP2 interpolated the bands from 170 k-points that symmetry leaves distinct, and misses further points near the edges by about 1 meV.", "Each mass is that of one parabolic band with as many electrons and the same conductivity or Seebeck coefficient.", "While one sign of carrier conducts, the coefficient depends on how the relaxation time changes with energy, and not on its length. The second set of values has scattering in proportion to the density of states, which in doped crystals missed measurements by more, nearly always falling short, and sometimes had the wrong sign.", "Doping only moves the Fermi level in the static crystal's bands, which is crude at 10²¹ per cm³. Phonon drag and polarons are left out, and whether the crystal can be so doped or so heated isn't calculated.", "The remaining notes are on the crystal's structure and ground state.", "In a wide-gap oxide of Ti, V, Nb, Ta, Mo or W, the gap in r²SCAN is typically 0 to 15% below the measured edge of absorption, by our tests."], "caution": "Some of these results are doubtful; see the notes after them.", "structure": {"cell": {"a": 5.352, "b": 14.462, "c": 7.083}, "sites": [["Sr", "4c", 0, 0.3011, 0.25], ["Ti", "4c", 0, 0.6085, 0.25], ["Si", "8f", 0, 0.1092, 0.5251], ["O", "4a", 0, 0, 0], ["O", "4c", 0, 0.4934, 0.25], ["O", "4c", 0, 0.8606, 0.25], ["O", "16h", 0.25, 0.154, 0.0622]], "relaxed_in": "r²SCAN", "starting_structure": "a calculated one from the Materials Project"}, "values": {"net_doping_per_cm3": [1e+18, 1e+19, 1e+20, 1e+21], "seebeck_coefficient_microvolt_per_K": {"300 K": [-739, -541, -344, -158], "600 K": [-792, -594, -395, -195], "900 K": [-806, -608, -409, -207]}, "seebeck_coefficient_with_scattering_by_density_of_states_microvolt_per_K": {"300 K": [-689, -490, -296, -131], "600 K": [-776, -578, -380, -187], "900 K": [-799, -601, -402, -202]}, "seebeck_coefficient_by_axis_microvolt_per_K": {"a": {"300 K": [-748, -550, -353, -165], "600 K": [-797, -599, -400, -199], "900 K": [-809, -611, -412, -209]}, "b": {"300 K": [-640, -441, -244, -59], "600 K": [-710, -511, -313, -114], "900 K": [-742, -543, -345, -143]}, "c": {"300 K": [-674, -476, -277, -78], "600 K": [-724, -526, -327, -123], "900 K": [-750, -552, -353, -150]}}, "conductivity_over_relaxation_time_1e18_per_ohm_m_s": {"300 K": [0.0062, 0.062, 0.61, 5.6], "600 K": [0.0048, 0.048, 0.48, 4.5], "900 K": [0.0038, 0.038, 0.38, 3.6]}, "conductivity_over_relaxation_time_by_axis_1e18_per_ohm_m_s": {"a": {"300 K": [0.016, 0.16, 1.6, 15], "600 K": [0.013, 0.13, 1.3, 13], "900 K": [0.011, 0.11, 1.1, 10]}, "b": {"300 K": [9.2e-05, 0.00092, 0.0084, 0.042], "600 K": [3.4e-05, 0.00034, 0.0033, 0.023], "900 K": [1.9e-05, 0.00019, 0.0019, 0.015]}, "c": {"300 K": [0.002, 0.02, 0.19, 1.3], "600 K": [0.0009, 0.009, 0.087, 0.67], "900 K": [0.00053, 0.0053, 0.052, 0.43]}}, "fermi_level_above_the_conduction_band_bottom_eV": {"300 K": [-0.16, -0.1, -0.04, 0.03], "600 K": [-0.38, -0.26, -0.14, -0.01], "900 K": [-0.61, -0.43, -0.25, -0.06]}, "conductivity_mass_in_electron_masses": {"300 K": [4.6, 4.6, 4.6, 5.0], "600 K": [5.9, 5.9, 5.9, 6.3], "900 K": [7.4, 7.4, 7.4, 7.9]}, "seebeck_mass_in_electron_masses": {"300 K": [6.7, 6.7, 6.7, 6.6], "600 K": [5.1, 5.1, 5.0, 4.6], "900 K": [3.8, 3.8, 3.7, 3.4]}, "highest_power_factor_over_relaxation_time_1e10_W_per_m_K2_s": {"300 K": 14, "600 K": 17, "900 K": 15}, "doping_at_that_power_factor_per_cm3": {"300 K": 9e+20, "600 K": 1e+21, "900 K": 1e+21}, "seebeck_coefficient_at_that_power_factor_microvolt_per_K": {"300 K": -167, "600 K": -195, "900 K": -207}, "gap_of_these_bands_eV": 4.25}, "ground_state": {"method": "r²SCAN", "program": "dft", "energy_above_hull_meV_per_atom": 13, "magnetic_order": "none"}, "notes_on_the_results": {"notes": ["The bands have a gap of 4.25 eV, against a gap of 4.25 eV without spin–orbit coupling.", "Within 0.3 eV of their bottom, the conduction bands have minima at the zone-boundary point k = (0, 1, 0) (one valley) and at Γ (one valley, 0.05 eV higher). Here k is in the reciprocal axes of the conventional cell. Valleys with a barrier of under 15 meV between them count as one.", "The values without an axis are for grains of all orientations side by side. It can conduct under 5% as well along b and along c as it does at best, so the coefficient there is of little use.", "The highest power factor is sought among the dopings of 10¹⁷ to 10²¹ per cm³ that give the coefficient the carriers' own sign, and leave the Fermi level within 0.5 eV of the gap. At 600 and 900 K it is still rising at one of those limits."], "on_the_method": {"known_error": "In our only tests with gaps over 1 eV in r²SCAN, on three oxides and TiCoSb, whose gaps reach 2.2 eV, it fell short of all 14 measured coefficients, typically by a third."}}, "run_times": {"this_property": ["r²SCAN+SOC single point with band energies, 3 runs (22 atoms, 48 k-points): from 27 s (bands at 48 k-points) to 63 s (bands at 125 k-points) on 16 vCPUs (AMD EPYC), summing to 2.0 min.", "BoltzTraP2, band interpolation and Boltzmann transport (22 atoms, 17 bands, 170 irreducible k-points): 8 s on 4 vCPUs (AMD EPYC).", "BoltzTraP2, band interpolation and search for valleys (22 atoms, 17 bands, 170 irreducible k-points): 4 s on 4 vCPUs (AMD EPYC).", "Together these used 33 vCPU-minutes."]}}